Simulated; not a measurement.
{"formula": "LaOI", "space_group": "P4/nmm", "property": "one free layer's structure and bands, and the energy to peel it off the crystal", "method": {"name": "r²SCAN+rVV10, with HSE06 for the gap that is marked so", "program": "dft", "known_error": "In our tests its exfoliation energies lay within the wide scatter of measurements for three crystals and 35% under the one measurement for a fourth, the gaps of 11 monolayers were on average a fifth narrower than tunnelling spectra give on a substrate (which itself narrows them), and the ionisation energies of three dichalcogenides were within 0.15 eV of the usual values on a substrate, so that with the narrow gaps their affinities came out 0.4 to 0.6 eV too large, while wide-gap BN's ionisation energy was 1.5 eV too small. Those tests were all without HSE06."}, "notes": ["The layer's other figures leave out spin–orbit coupling.", "The shortest contact between the crystal's layers is I–I.", "The layer was relaxed with about 14 Å of vacuum between its images, keeping its symmetry, and wasn't tested for distortions or unstable vibrations. Its cell is converged to about 0.3% by its stress, with any steps made between relaxations in fixed cells.", "The space group and the ground state are the bulk crystal's, as are the sizes of the errors in the later notes, though their warnings about the method hold for the layer too.", "The remaining notes are on the crystal's structure and ground state.", "The gap in r²SCAN+rVV10 is typically 20 to 30% too narrow, by our tests.", "With spin–orbit coupling a gap in r²SCAN+rVV10 is usually too narrow, so it needn't be nearer the real one than the gap without."], "caution": "Some of these results are doubtful; see the notes after them.", "structure": {"free_layer": {"layer_group_in_its_standard_setting": "p4/nmm", "cell": {"a": 4.141, "b": 4.141, "gamma": 90.0}, "columns": ["element", "x", "y", "height_Å"], "atoms": [["La", 0.5, 0.5, -1.19], ["La", 0.0, 0.0, 1.19], ["O", 0.0, 0.5, 0.0], ["O", 0.5, 0.0, 0.0], ["I", 0.0, 0.0, -3.082], ["I", 0.5, 0.5, 3.082]], "relaxed_in": "r²SCAN+rVV10"}, "bulk_crystal": {"origin_choice": 2, "cell": {"a": 4.153, "c": 9.135}, "sites": [["La", "2c", 0.25, 0.25, 0.1297], ["O", "2a", 0.75, 0.25, 0], ["I", "2c", 0.25, 0.25, 0.666]], "relaxed_in": "r²SCAN+rVV10", "starting_structure": "a measured one from the Crystallography Open Database"}}, "values": {"exfoliation_energy_meV_per_Å2": 16.2, "exfoliation_energy_meV_per_atom": 47, "layer_band_gap_eV": 3.92, "layer_gap_is_direct": true, "layer_valence_top_at": "Γ", "layer_conduction_bottom_at": "Γ", "layer_band_gap_hse06_eV": 4.81, "layer_band_gap_with_spin_orbit_eV": 3.62, "layer_ionisation_energy_eV": 6.89, "layer_electron_affinity_eV": 2.97, "layer_magnetic_order": "none", "layer_thickness_between_outermost_nuclei_Å": 6.16, "layer_strain_when_freed_percent": -0.3, "layer_spacing_in_the_crystal_Å": 9.14, "shortest_contact_between_layers_Å": 4.22}, "ground_state": {"method": "r²SCAN+rVV10", "program": "dft", "energy_above_hull_meV_per_atom": 0, "magnetic_order": "none"}, "notes_on_the_results": {"notes": ["Where the edges lie is less sure than the gap, since other valleys may come close.", "In HSE06, by the DFT code, at the same positions and without spin–orbit coupling, the layer's gap is 4.81 eV, direct or nearly so. The crystal's gap in HSE06 is 4.59 eV.", "In the DFT code's r²SCAN+rVV10, the layer's gap is 3.62 eV with spin–orbit coupling and 3.92 eV without."]}, "run_times": {"this_property": ["r²SCAN+rVV10 single point, 5 runs (6 atoms): from 6 s to 22 s (both of those: 108 k-points) on 4 vCPUs, summing to 52 s.", "r²SCAN+rVV10 relaxation in a fixed cell, 3 runs (6 atoms, 36 k-points, cell with vacuum): from 12 s (5 steps) to 14 s (4 steps) on 4 vCPUs (AMD EPYC), summing to 38 s.", "r²SCAN+rVV10 single point with band energies, 12 runs (6 atoms, cell with vacuum): from 8 s (32 k-points, bands at 10 k-points) to 16 s (32 k-points, bands at 42 k-points) on 4 vCPUs (AMD EPYC), summing to 2.3 min.", "HSE06 single point with band energies, 2 runs (6 atoms): 12 s (36 k-points, bands at 1 k-point) and 19 s (25 k-points, bands at 3 k-points, cell with vacuum) on 16 vCPUs (AMD EPYC).", "r²SCAN+rVV10+SOC single point with band energies, 2 runs (6 atoms, 25 k-points, cell with vacuum): 8 s (bands at 9 k-points) and 9 s (with a search for the band edges over many further k-points) on 16 vCPUs (AMD EPYC).", "Together these used 28 vCPU-minutes."]}}